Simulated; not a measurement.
{"material": "P-3m1 Sb₂Te(0001) on Pm-3n Mo₃Si(111)", "family": "joints between two conductors", "design": {"substrate": "Mo3Si", "film": "Sb2Te", "fit": 1}, "method": "One abrupt interface between two stoichiometric slabs in vacuum, at 0 K, with the film strained to the substrate. Indices are on the axes of each space group's standard setting. Each crystal was relaxed beforehand in r²SCAN+rVV10 in VASP. The learned potential PET-MAD ranked its faces and endings, and with D3 chose the arrangement, and but for magnetic metals and some other magnets set the film's thinning and inner displacements and each slab's far face, which DFT holds as they are. r²SCAN+rVV10 in our DFT code (PAW, 480 eV, dipole correction) relaxed up to 6 Å on each side of the interface, and the same atoms of each slab alone, for up to three pairs of endings. The values are those of the pair with the highest work of separation less the cost of its two cuts, which is the potential's less what the bare slabs gain in DFT.", "check_against_measurements": {"summary": "The works were compared with published values for 30 pairs. The 6 pairs of solid elements, whose values rest on estimated surface energies, were 0.27 J/m² off (root mean square), but the 24 of a metal on a carbide, nitride or boride, mostly measured as liquid drops and then raised by 28% (the median by which the solid metals' calculated surface energies exceed their liquids' measured surface tensions), were 1.3 J/m² too high on average, and their differences hardly beat predicting none (1.15 against 1.26 J/m²). The work functions of 41 faces, nearly all of elements, were 0.31 eV off, and 0.11 eV too low on average. Works between other compounds, and the distance, are unchecked. About a fifth of the library was added after this comparison: most of its magnets, ordered alloys and semimetals, every crystal of over 24 atoms, and those with Pr, Nd or a noble gas.", "properties": {"work of separation": {"bar": "missed, with an error in a change of 1.18 J/m², against a bar of 0.45 and 1.44 for predicting no change", "least_change_taken_as_resolved": "1.45 J/m²"}, "contact potential": {"bar": "missed, with an error in a change of 0.41 eV, against a bar of 0.30 and 0.82 for predicting no change", "least_change_taken_as_resolved": "0.45 eV"}}}, "warnings": ["Nothing tests how far the two crystals would react in time, or whether this interface could be grown. Other faces, endings or oxygen contents can give very different values."], "caution": "Some of these results are doubtful; see the notes after them.", "substrate": {"formula": "Mo3Si", "space_group": "Pm-3n", "lattice_lengths_A": [4.884, 4.884, 4.884], "face": "(111)", "cells_in_the_ending": 1, "outer_planes_before_relaxing": "Mo₃, Si at 0.7 Å, Mo₃ at 1.4 Å, Si at 2.1 Å", "on_the_relaxed_bare_face": "each element's outermost atom lies at a depth of 0.0 Å for Mo and 0.6 Å for Si", "bare_work_function_eV": 4.04}, "film": {"formula": "Sb2Te", "space_group": "P-3m1", "lattice_lengths_A": [4.316, 4.316, 17.768], "face": "(0001)", "cells_in_the_ending": 1, "outer_planes_before_relaxing": "Sb, Sb at 1.5 Å", "on_the_relaxed_bare_face": "each element's outermost atom lies at a depth of 0.0 Å for Sb and 7.4 Å for Te", "note": "The lattice lengths are the unstrained crystal's, and the bare levels the strained film's.", "bare_work_function_eV": 4.79}, "fit": "7 cells of Sb₂Te(0001) on 3 of Mo₃Si(111), with [41-50] along [1-21], in 124.0 Å² and 171 atoms; the film is strained by +4.8% and +4.8% in the plane and −7.9% along its normal", "values": {"work_of_separation_J_per_m2": 2.76, "shortest_distance_across_A": 2.71, "contact_potential_eV": 0.75}, "standard_errors": {"contact_potential_eV": 0.06}, "definitions": {"work_of_separation_J_per_m2": "The energy to part the interface into two relaxed slabs, with the film still strained.", "shortest_distance_across_A": "The shortest distance between an atom of the substrate and one of the film.", "contact_potential_eV": "The film's work function less the substrate's, on the bare faces that join.", "standard_errors": "Rough allowances for tied endings, a field in a slab, charge in r²SCAN's bands or a semimetal's gap on the k-mesh. They aren't statistical, and leave out the method's own error."}, "search": ["the learned potential PET-MAD, with D3's dispersion, relaxed 128 placings of 4 pairs of endings, and has a work of separation of 2.79 J/m² for this one", "Mo₃Si ends, before relaxing and in one cell of its face, in Mo₃, Si at 0.7 Å, Mo₃ at 1.4 Å, Si at 2.1 Å", "Sb₂Te ends, before relaxing and in one cell of its face, in Sb, Sb at 1.5 Å"], "other_endings": ["in the same DFT with Sb₂Te ending in Te, Sb at 1.7 Å, which ranks 0.21 J/m² behind: contact potential +0.99 eV and work of separation 2.56 J/m², with a bare work function of 5.03 eV for Sb₂Te and Te–Mo nearest across (its joined cell's furthest atom, of Te, moved 2.68 Å; less sure, for a rearranged joined cell and the start of a reaction or of mixing)", "in the same DFT with Mo₃Si ending in Si, Mo₃ at 0.7 Å, Si at 1.4 Å, Mo₃ at 2.1 Å, which ranks 0.92 J/m² behind: contact potential +0.37 eV and work of separation 1.87 J/m², with a bare work function of 4.42 eV for Mo₃Si and Sb–Si nearest across (its joined cell's furthest atom, of Sb, moved 1.90 Å; less sure, for a rearranged joined cell and the start of a reaction or of mixing)"], "bonding": "shortest distance across 2.71 Å (Sb–Mo, the film's atom first); contacts within 1.17 times their covalent radii and 0.7 Å of both atoms' shortest: Sb–Mo 33.1 per nm² at 2.71–3.32 Å, Sb–Si 0.8 per nm² at 2.82 Å", "structure": {"cell_A": [[0.0, 11.964, 0.0], [-10.361, -5.982, 0.0], [0.0, 0.0, 40.96]], "symbols": "Si Mo Mo Mo Si Mo Mo Mo Si Mo Mo Mo Si Mo Mo Mo Si Mo Mo Mo Si Mo Mo Mo Si Mo Mo Mo Si Mo Mo Mo Si Mo Mo Mo Si Mo Mo Mo Si Mo Mo Mo Si Mo Mo Mo Si Mo Mo Mo Si Mo Mo Mo Si Mo Mo Mo Si Mo Mo Mo Si Mo Mo Mo Si Mo Mo Mo Si Mo Mo Mo Si Mo Mo Mo Si Mo Mo Mo Si Mo Mo Mo Si Mo Mo Mo Si Mo Mo Mo Si Mo Mo Mo Si Mo Mo Mo Si Mo Mo Mo Te Sb Te Sb Te Sb Sb Sb Sb Te Sb Te Sb Te Sb Sb Sb Sb Te Sb Te Sb Te Sb Sb Sb Sb Te Sb Te Sb Te Sb Sb Sb Sb Te Sb Te Sb Te Sb Sb Sb Sb Te Sb Te Sb Te Sb Sb Sb Sb Te Sb Te Sb Te Sb Sb Sb Sb", "substrate_atoms": 108, "positions_from_the_learned_potential_A": [[-6.91, -0.0, 6.63], [-2.5, 3.43, 7.26], [-5.16, 2.11, 7.26], [-2.69, 0.44, 7.26], [-6.91, 3.99, 7.91], [-4.26, 4.43, 8.53], [-5.16, 0.07, 8.53], [-7.84, 1.48, 8.53], [-3.45, 1.99, 9.29], [-6.04, 5.47, 9.97], [-8.63, 4.0, 9.97], [-6.05, 2.49, 9.97], [-6.91, 0.0, 10.65], [-4.32, 0.49, 11.36], [-1.72, 2.0, 11.36], [-4.33, 3.49, 11.36], [-6.91, 3.99, 12.07], [-6.04, 1.5, 12.78], [-1.73, 0.0, 12.78], [-9.5, 4.49, 12.78], [-3.46, 2.0, 13.47], [-7.78, 2.49, 14.18], [-5.18, 4.0, 14.18], [-7.77, 5.49, 14.18], [-6.92, 0.0, 14.89], [-2.61, 3.5, 15.57], [-5.2, 2.0, 15.57], [-2.57, 0.51, 15.55], [-6.91, 4.0, 16.28], [-4.4, 4.52, 16.97], [-5.16, -0.04, 16.93], [-7.74, 1.53, 16.99], [-3.48, 2.02, 17.54], [-6.26, 5.54, 18.4], [-8.61, 3.74, 18.34], [-6.02, 2.68, 18.44], [-0.0, 11.96, 6.63], [-5.95, -2.55, 7.26], [-8.61, -3.88, 7.26], [-6.14, 6.43, 7.26], [-10.36, -2.0, 7.91], [-7.72, -1.55, 8.53], [-8.61, 6.05, 8.53], [-0.94, 1.48, 8.53], [-6.9, 7.98, 9.29], [-9.49, -0.51, 9.97], [-1.72, 4.0, 9.97], [-9.51, -3.49, 9.97], [-10.36, -5.98, 10.65], [-7.77, 6.47, 11.36], [-5.17, 7.98, 11.36], [-7.78, -2.49, 11.36], [0.0, 3.99, 12.07], [-9.5, -4.49, 12.78], [-5.18, 5.98, 12.78], [-2.59, 4.49, 12.78], [-6.9, 7.98, 13.46], [-0.87, 2.49, 14.18], [-8.63, -1.99, 14.18], [-0.87, 5.48, 14.19], [-10.36, -5.98, 14.9], [-6.05, -2.48, 15.56], [-8.64, -4.01, 15.56], [-6.03, 6.49, 15.58], [-0.03, 3.99, 16.29], [-7.84, -1.51, 16.95], [-8.62, 5.92, 16.96], [-0.81, 1.54, 16.96], [-6.9, -3.97, 17.56], [-9.66, -0.57, 18.44], [-1.69, 3.77, 18.42], [-9.28, -3.38, 18.33], [-3.45, 5.98, 6.63], [-9.4, 3.43, 7.26], [-1.71, 8.09, 7.26], [-9.6, 0.44, 7.26], [-3.45, 9.97, 7.91], [-0.81, 10.41, 8.53], [-1.7, 6.05, 8.53], [-4.39, 7.46, 8.53], [-10.36, 1.99, 9.29], [-2.59, -0.51, 9.97], [-5.17, -1.99, 9.97], [-2.6, 8.48, 9.97], [-3.45, 5.98, 10.65], [-0.86, 6.47, 11.36], [-8.62, 2.0, 11.36], [-0.87, 9.47, 11.36], [-3.45, -1.99, 12.07], [-2.59, 7.48, 12.78], [-8.63, -0.0, 12.78], [-6.04, -1.5, 12.78], [-0.0, 7.97, 13.47], [-4.31, 8.47, 14.19], [-1.72, 9.97, 14.18], [-4.32, -0.5, 14.18], [-3.46, 5.99, 14.91], [-9.51, 3.49, 15.56], [-1.73, 7.96, 15.58], [-9.5, 0.49, 15.58], [-3.46, 9.96, 16.27], [-0.93, 10.48, 16.95], [-1.74, 5.91, 16.99], [-4.26, 7.51, 17.03], [-10.34, 1.98, 17.58], [-2.79, -0.36, 18.29], [-5.14, -2.08, 18.35], [-2.43, 8.68, 18.37], [-6.98, -2.04, 34.33], [-7.47, 7.36, 32.77], [-9.45, -2.9, 30.9], [-6.98, -2.04, 29.08], [-7.47, 7.35, 27.5], [-9.44, -2.9, 25.24], [-7.02, -2.06, 23.75], [-7.76, -4.17, 20.52], [-10.36, -2.45, 20.67], [-5.5, 5.65, 34.33], [-5.99, 3.09, 32.77], [-7.96, 4.79, 30.9], [-5.5, 5.65, 29.08], [-5.99, 3.08, 27.5], [-7.96, 4.79, 25.24], [-5.51, 5.65, 23.85], [-5.74, 1.79, 21.13], [-7.25, 4.27, 20.72], [-2.54, 9.07, 34.33], [-3.03, 6.51, 32.77], [-5.0, 8.21, 30.9], [-2.54, 9.07, 29.08], [-3.03, 6.5, 27.5], [-5.0, 8.21, 25.24], [-2.54, 8.97, 23.75], [-3.2, 6.35, 22.08], [-4.86, 7.56, 19.85], [-4.02, 1.38, 34.33], [-4.51, -1.18, 32.77], [-6.48, 0.52, 30.9], [-4.02, 1.37, 29.08], [-4.51, -1.19, 27.5], [-6.48, 0.52, 25.24], [-3.98, 1.37, 23.87], [-3.44, -1.66, 20.57], [-6.88, -0.08, 19.17], [-1.06, 4.8, 34.33], [-1.55, 2.23, 32.77], [-3.52, 3.94, 30.9], [-1.06, 4.79, 29.08], [-1.55, 2.23, 27.5], [-3.52, 3.94, 25.24], [-1.08, 4.84, 23.81], [-2.83, 1.56, 20.32], [-4.02, 4.44, 19.76], [-8.46, 2.23, 34.33], [-8.95, -0.33, 32.77], [-0.56, 7.36, 30.9], [-8.46, 2.23, 29.08], [-8.95, -0.34, 27.5], [-0.56, 7.35, 25.24], [-8.45, 2.25, 23.85], [-9.05, 0.21, 21.21], [-1.49, 6.49, 19.73], [-9.94, -5.46, 34.33], [-0.07, 9.93, 32.77], [-2.04, -0.33, 30.9], [-9.94, -5.46, 29.08], [-0.07, 9.92, 27.5], [-2.04, -0.34, 25.24], [-9.92, -5.45, 23.8], [-10.01, 3.01, 20.64], [-0.01, 11.95, 19.23]], "relaxed_positions_A": [[-6.91, -0.0, 6.63], [-2.5, 3.43, 7.26], [-5.16, 2.11, 7.26], [-2.69, 0.44, 7.26], [-6.91, 3.99, 7.91], [-4.26, 4.43, 8.53], [-5.16, 0.07, 8.53], [-7.84, 1.48, 8.53], [-3.45, 1.99, 9.29], [-6.04, 5.47, 9.97], [-8.63, 4.0, 9.97], [-6.05, 2.49, 9.97], [-6.91, 0.0, 10.65], [-4.32, 0.49, 11.36], [-1.72, 2.0, 11.36], [-4.33, 3.49, 11.36], [-6.91, 3.99, 12.07], [-6.04, 1.5, 12.78], [-1.73, 0.0, 12.78], [-9.5, 4.49, 12.78], [-3.46, 2.0, 13.46], [-7.77, 2.5, 14.18], [-5.18, 4.0, 14.19], [-7.76, 5.48, 14.17], [-6.92, 0.01, 14.91], [-2.61, 3.5, 15.58], [-5.18, 2.0, 15.58], [-2.59, 0.53, 15.56], [-6.91, 4.03, 16.29], [-4.39, 4.53, 17.03], [-5.17, -0.06, 16.96], [-7.73, 1.53, 17.0], [-3.47, 2.0, 17.6], [-6.19, 5.61, 18.45], [-8.63, 3.75, 18.37], [-6.05, 2.7, 18.45], [-0.0, 11.96, 6.63], [-5.95, -2.55, 7.26], [-8.61, -3.88, 7.26], [-6.14, 6.43, 7.26], [-10.36, -2.0, 7.91], [-7.72, -1.55, 8.53], [-8.61, 6.05, 8.53], [-0.94, 1.48, 8.53], [-6.9, 7.98, 9.29], [-9.49, -0.51, 9.97], [-1.72, 4.0, 9.97], [-9.51, -3.49, 9.97], [-10.36, -5.98, 10.65], [-7.77, 6.47, 11.36], [-5.17, 7.98, 11.36], [-7.78, -2.49, 11.36], [0.0, 3.99, 12.07], [-9.5, -4.49, 12.78], [-5.18, 5.98, 12.78], [-2.59, 4.49, 12.78], [-6.9, 7.98, 13.45], [-0.87, 2.5, 14.18], [-8.64, -1.99, 14.18], [-0.87, 5.48, 14.18], [-10.36, -5.98, 14.9], [-6.06, -2.5, 15.57], [-8.62, -4.0, 15.54], [-6.03, 6.5, 15.57], [-0.03, 3.98, 16.29], [-7.83, -1.46, 16.94], [-8.63, 5.9, 16.96], [-0.8, 1.55, 16.95], [-6.91, -4.0, 17.56], [-9.65, -0.54, 18.4], [-1.74, 3.8, 18.46], [-9.3, -3.38, 18.34], [-3.45, 5.98, 6.63], [-9.4, 3.43, 7.26], [-1.71, 8.09, 7.26], [-9.6, 0.44, 7.26], [-3.45, 9.97, 7.91], [-0.81, 10.41, 8.53], [-1.7, 6.05, 8.53], [-4.39, 7.46, 8.53], [-10.36, 1.99, 9.29], [-2.59, -0.51, 9.97], [-5.17, -1.99, 9.97], [-2.6, 8.48, 9.97], [-3.45, 5.98, 10.65], [-0.86, 6.47, 11.36], [-8.62, 2.0, 11.36], [-0.87, 9.47, 11.36], [-3.45, -1.99, 12.07], [-2.59, 7.48, 12.78], [-8.63, 0.0, 12.78], [-6.04, -1.5, 12.78], [-0.01, 7.97, 13.45], [-4.31, 8.47, 14.18], [-1.73, 9.98, 14.19], [-4.32, -0.5, 14.18], [-3.46, 5.99, 14.93], [-9.52, 3.48, 15.56], [-1.71, 7.96, 15.58], [-9.51, 0.51, 15.57], [-3.48, 9.96, 16.3], [-0.94, 10.51, 16.97], [-1.76, 5.9, 16.97], [-4.25, 7.5, 17.02], [-10.34, 1.98, 17.6], [-2.78, -0.4, 18.33], [-5.27, -2.12, 18.44], [-2.46, 8.66, 18.37], [-6.9, -2.2, 34.41], [-7.39, 7.2, 32.84], [-9.37, -3.06, 30.97], [-6.9, -2.21, 29.16], [-7.39, 7.19, 27.57], [-9.36, -3.06, 25.32], [-6.91, -2.21, 23.81], [-7.34, -3.88, 20.34], [-10.37, -2.44, 20.64], [-5.42, 5.49, 34.41], [-5.91, 2.92, 32.84], [-7.89, 4.63, 30.97], [-5.42, 5.48, 29.16], [-5.91, 2.92, 27.57], [-7.88, 4.63, 25.32], [-5.43, 5.48, 23.89], [-5.47, 2.05, 21.15], [-7.25, 4.37, 20.72], [-2.46, 8.91, 34.41], [-2.95, 6.34, 32.84], [-4.93, 8.05, 30.97], [-2.46, 8.9, 29.16], [-2.95, 6.34, 27.57], [-4.92, 8.05, 25.32], [-2.46, 8.84, 23.79], [-3.1, 6.21, 22.13], [-4.58, 7.49, 19.87], [-3.94, 1.22, 34.41], [-4.43, -1.35, 32.84], [-6.41, 0.36, 30.97], [-3.94, 1.21, 29.16], [-4.43, -1.36, 27.57], [-6.4, 0.35, 25.32], [-3.89, 1.18, 23.9], [-3.49, -1.69, 20.6], [-6.89, -0.04, 19.26], [-0.98, 4.63, 34.41], [-1.47, 2.07, 32.84], [-3.45, 3.78, 30.97], [-0.98, 4.63, 29.16], [-1.47, 2.06, 27.57], [-3.44, 3.77, 25.32], [-1.01, 4.66, 23.85], [-2.49, 1.5, 20.35], [-4.02, 4.29, 19.93], [-8.38, 2.07, 34.41], [-8.87, -0.49, 32.84], [-0.49, 7.19, 30.97], [-8.38, 2.07, 29.16], [-8.87, -0.5, 27.57], [-0.48, 7.19, 25.32], [-8.36, 2.1, 23.9], [-9.02, 0.25, 21.21], [-1.43, 6.54, 19.75], [-9.86, -5.62, 34.41], [0.01, 9.76, 32.84], [-1.97, -0.5, 30.97], [-9.86, -5.63, 29.16], [0.01, 9.75, 27.57], [-1.96, -0.5, 25.32], [-9.87, -5.63, 23.85], [-9.89, 3.12, 20.84], [0.04, 11.97, 19.23]], "largest_force_eV_per_A": 0.1}, "notes_on_the_results": {"warnings": ["Sb₂Te has few states at its Fermi level, which its faces, strain or doping can therefore move, and it's calculated without spin–orbit coupling. On this k-mesh its slab shows a gap of 0.12 eV, within which that level is unsure, and the standard errors allow half of it.", "The joined cell has rearranged, moving an atom of Sb in Sb₂Te by 2.3 Å, and another search could end elsewhere."]}, "run_times": ["structure search with the learned potential PET-MAD and D3 (171 atoms): 592 s on 16 vCPUs (AMD EPYC).", "r²SCAN+rVV10 relaxation of a slab in our DFT code, 7 runs (63 to 171 atoms): 36 to 1,795 s each on 16 vCPUs (Intel Xeon).", "r²SCAN+rVV10 single point of a slab in our DFT code, 3 runs (171 atoms): 271 to 408 s each on 60 vCPUs (Intel Xeon).", "r²SCAN+rVV10 single point of a slab in our DFT code, 4 runs (63 to 108 atoms): 77 to 382 s each on 16 vCPUs (Intel Xeon)."]}